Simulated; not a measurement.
{"formula": "K2UBr4F2", "space_group": "C2/m", "property": "magnetic ground state among collinear orders", "method": {"name": "r²SCAN+U (U = 1 eV on uranium)", "program": "dft", "known_error": "On oxides and halides of Ce and uranium we have tested it on only two measured magnets, which are too few to give its error."}, "notes": ["The moments are spins alone, and a site's is that within a sphere whose radius is about 0.4 of its atom's shortest bond.", "The values with spin–orbit coupling rest on a further run, with no atom moved and the spins started along c. All the others leave it out. A small change in an actinide's spin doesn't show that the coupling matters little.", "The moments on uranium are the spins alone, without the orbital moment, which opposes the spin and is usually as large or larger. The real moments on uranium, and their order, may be quite different, or they may vanish.", "In our tests on UO₂, CeO₂ and CeF₃, the gap in r²SCAN+U was about 1 to 3 eV too narrow (against the measured gaps in Chen and Kaltsoyannis, J. Phys. Chem. C 126, 11426, 2022; Lukens et al., Chemical Science, 2023; and Itoh et al., Journal of Luminescence, 2009).", "With spin–orbit coupling a gap in r²SCAN+U is usually too narrow, so it needn't be nearer the real one than the gap without."], "caution": "Some of these results are doubtful; see the notes after them.", "structure": {"cell": {"a": 11.964, "b": 7.999, "c": 5.643, "beta": 99.57}, "sites": [["K", "4i", 0.3258, 0, 0.678], ["U", "2a", 0, 0, 0], ["Br", "8j", 0.1111, 0.2606, 0.7855], ["F", "4i", 0.1362, 0, 0.2811]], "relaxed_in": "r²SCAN+U (U = 1 eV on uranium)", "starting_structure": "a calculated one from the Alexandria database"}, "values": {"magnetic_order": "ferromagnetic", "kind_of_order_is_decided_in_this_method": false, "net_moment_μB_per_formula_unit": 2.0, "magnetisation_T": 0.088, "site_moments_μB": {"U": 1.59, "F": -0.04}, "with_spin_orbit": {"sizes_of_spin_moments_μB": {"U": 1.5}, "net_spin_moment_μB_per_formula_unit": 1.9}, "without_it_on_the_same_k_points": {"sizes_of_spin_moments_μB": {"U": 1.59}, "net_spin_moment_μB_per_formula_unit": 2.0}, "list_of_orders": [{"order": "spins opposed in none of the U–U pairs at 5.64 Å and all at 7.20 Å", "energy_meV_per_magnetic_atom": -0.1}, {"order": "spins opposed in all of the U–U pairs at 5.64 Å and half at 7.20 Å", "energy_meV_per_magnetic_atom": -0.1}, {"order": "spins opposed in all of the U–U pairs at 5.64 Å and all at 7.20 Å", "energy_meV_per_magnetic_atom": -0.1}, {"order": "spins opposed in none of the U–U pairs at 5.64 Å and half at 7.20 Å", "energy_meV_per_magnetic_atom": 0.0}, {"order": "parallel spins", "energy_meV_per_magnetic_atom": 0}]}, "ground_state": {"method": "r²SCAN+U", "program": "dft", "energy_above_hull_meV_per_atom": 45}, "notes_on_the_results": {"notes": ["By their coarse meshes of k-points, the list's energies can be several meV off.", "The lowest orders that were compared lie within 1 meV per magnetic atom of each other, so in this method the crystal would order only below about 10 K, if at all, unless other pairs of spins couple more strongly.", "The magnetic order is undecided, since the lowest states are too close to rank with confidence. One of them has opposed spins and no net moment, and the values are for another.", "This is the lowest state found from seven collinear starts. The list's distances and energies, per U, are from rougher runs with fewer k-points, on the structure relaxed from parallel spins. With the full k-points, and relaxed only where that promised a gain, the best other state lies within 0.1 meV per U of it. The gap depends on the order: in r²SCAN+U and on the same k-points, another state, with opposed spins and no net moment, has a gap that is 0.06 eV wider. The list leaves out further states, from 0.0 up.", "The electrons with a U may settle in several states, and this is the lowest that a search found in this cell."]}}